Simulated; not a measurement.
{"formula": "CoIrGaAl", "space_group": "F-43m", "property": "orbital make-up of the electronic states", "method": {"name": "r²SCAN, with Löwdin's projections of the states", "program": "our DFT code", "known_error": "In our tests on 61 crystals, our DFT code and VASP agreed within 0.05 eV on a centre and 1 point on a share nine times in ten, but another choice of orbitals often changes a share by 10 to 60% of itself, and typically moves a centre by 0.1 eV, or by 0.3 for an early metal's d and 0.7 for a metal's p."}, "notes": ["Our DFT code projects the states on free atoms' orbitals, made orthogonal by Löwdin's method, and our own script averages over energy, so counts and shares are approximate.", "A shell's centre is the mean energy of the middle 80% of its filled states, over all its element's atoms, and its marks are the means around their 10% and 90% points. Its count includes its share of the bonds, so a formally empty shell has one too.", "Energies are from the Fermi level, and states are counted down to −12 eV, or −17 for Ga 4s, Ga 4p and Al 3p. A shell may have gaps between its marks, so its centre is a mean and needn't be a level. Weight in a distant band can pull a mark far out, and the centre too.", "Densities of states are of both spins, and are converged to about 5%, except beside narrow peaks and in dips. Those at the Fermi level are averaged over about 0.1 eV, so beside a steep edge they take in its tail.", "The rest of the states lies in shells that aren't named, such as most elements' outer s, or in no orbital, as between the atoms. Most metals' empty p shells aren't projected on, so their neighbours' counts and shares take in part of that weight.", "These states are calculated without spin–orbit coupling, which would split Ir 5d.", "The remaining notes are on the crystal's structure and ground state.", "r²SCAN puts the magnetic metals Cr, Fe and Co too low in energy beside many of their compounds, so one that has been made can seem unstable, most of all where that element is among its competing phases.", "r²SCAN can give a metal moments that are too large, or that the real one lacks, and can choose the wrong order."], "values": {"filled_shells": {"Co 3d": {"electrons_per_atom": 8.0, "centre_eV": -1.85, "lower_mark_eV": -4.0, "upper_mark_eV": -0.8}, "Ir 5d": {"electrons_per_atom": 8.2, "centre_eV": -3.44, "lower_mark_eV": -6.0, "upper_mark_eV": -1.3}, "Ga 4s": {"electrons_per_atom": 1.0, "centre_eV": -8.29, "lower_mark_eV": -10.6, "upper_mark_eV": -4.9}, "Ga 4p": {"electrons_per_atom": 2.3, "centre_eV": -4.79, "lower_mark_eV": -8.4, "upper_mark_eV": -1.4}, "Al 3p": {"electrons_per_atom": 2.2, "centre_eV": -4.8, "lower_mark_eV": -9.4, "upper_mark_eV": -1.4}}, "states_at_the_fermi_level_per_eV_per_atom": 0.23, "mean_states_per_eV_per_atom_in_ranges_from_the_fermi_level": {"−1.5 to 0 eV": 0.83, "−0.3 to 0 eV": 0.24, "0 to 0.3 eV": 0.22, "0 to 1.5 eV": 0.32}, "shares_at_the_fermi_level_percent": {"Co 3d": 36, "Ir 5d": 26, "Ga 4p": 13, "Al 3p": 11, "Ga 4s": 1, "the rest": 13}, "states_at_the_fermi_level_per_eV_per_atom_of_its_element": {"Co 3d": 0.33, "Ir 5d": 0.24, "Ga 4s": 0.012, "Ga 4p": 0.12, "Al 3p": 0.11}}, "structure": {"cell": {"a": 5.897}, "sites": [["Co", "4a", 0, 0, 0], ["Ir", "4b", 0.5, 0.5, 0.5], ["Ga", "4c", 0.25, 0.25, 0.25], ["Al", "4d", 0.75, 0.75, 0.75]], "relaxed_in": "r²SCAN", "starting_structure": "a calculated one from the Alexandria database"}, "ground_state": {"method": "r²SCAN", "program": "our DFT code", "energy_above_hull_meV_per_atom": 37, "magnetic_order": "antiferromagnetic"}, "notes_on_the_results": {"notes": ["Within 1.5 eV of the Fermi level the density of states, per eV and atom and averaged over about 0.1 eV, is highest (1.44) at −0.85 eV. Within 1.5 eV of the Fermi level it is lowest (0.21) at +0.50 eV."]}, "run_times": {"this_property": ["Our DFT code, r²SCAN single point with density of states (8 atoms, 486 k-points, 2,816-point k-mesh for the density of states, spin-polarised): 70 s on 16 vCPUs (Intel Xeon)."]}}